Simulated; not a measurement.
{"material": "amorphous Zr₇₀La₁₆Si₁₄ oxide", "nominal_atomic_percent": {"La": 5.48, "O": 65.75, "Si": 4.79, "Zr": 23.97}, "how_its_cells_were_made": "The learned potential PET-MAD-S 1.6 cooled 6 melts of about 101 atoms (starting temperature 3600 to 4100 K) at 78 to 90 K/ps, with its pressure corrected to DFT's, to 45% of their starting temperature, and then to 300 K in a few ps. VASP, in r²SCAN+rVV10 without spin, then relaxed each glass's atoms and volume at 0 K. Springs kept the hot anions from pairing. So fast a quench leaves more disorder than a real glass has, and the composition may really crystallise or unmix.", "cell": "Number 6 of 6. One cell's values scatter about the glass's.", "atoms_in_the_cell": {"La": 6, "O": 67, "Si": 5, "Zr": 24}, "structure": {"method": "A learned potential's quench, last relaxed in r²SCAN+rVV10 by our DFT code.", "cubic_cell_side_angstrom": 11.091, "positions_angstrom": {"La": [[8.17, 6.61, 5.63], [6.41, 7.72, 9.16], [4.98, 3.49, 0.11], [4.06, 10.42, 0.07], [4.53, 4.78, 7.76], [0.99, 3.74, 10.5]], "O": [[2.16, 6.54, 10.29], [1.38, 3.04, 5.99], [4.76, 1.46, 1.62], [10.1, 8.07, 4.43], [2.76, 3.06, 0.74], [5.87, 8.54, 6.69], [5.99, 0.58, 7.07], [7.06, 4.7, 4.81], [10.83, 2.81, 1.47], [8.6, 8.79, 9.82], [6.61, 5.78, 7.75], [6.17, 2.59, 3.67], [10.15, 3.15, 4.36], [8.12, 10.18, 2.31], [2.28, 8.07, 4.81], [3.1, 9.31, 2.07], [1.16, 7.94, 2.25], [3.32, 1.28, 7.26], [10.28, 2.12, 6.79], [2.0, 0.29, 1.35], [3.75, 0.98, 4.74], [1.63, 5.56, 6.3], [7.01, 8.05, 0.9], [0.58, 4.9, 8.49], [3.06, 3.23, 9.03], [4.28, 8.19, 10.42], [9.1, 4.76, 7.46], [7.71, 8.9, 4.52], [11.01, 7.48, 9.5], [10.27, 5.53, 5.24], [1.43, 0.13, 5.67], [8.36, 8.44, 7.11], [8.22, 2.22, 8.43], [8.73, 3.76, 10.7], [0.41, 5.37, 1.02], [6.07, 3.3, 9.05], [4.48, 3.55, 5.75], [1.47, 5.57, 3.63], [7.52, 5.97, 10.31], [9.01, 4.8, 2.64], [9.62, 11.0, 0.2], [0.36, 10.28, 2.87], [9.71, 0.26, 4.79], [11.02, 10.37, 8.6], [1.44, 2.71, 3.56], [4.75, 8.4, 3.89], [4.63, 5.63, 10.06], [6.37, 0.06, 4.38], [6.36, 10.21, 9.73], [6.33, 4.57, 1.66], [5.84, 10.19, 1.52], [4.06, 6.0, 4.52], [7.26, 1.12, 0.03], [8.3, 1.92, 2.37], [0.99, 9.38, 0.27], [6.78, 6.67, 3.08], [0.23, 7.74, 6.99], [3.57, 9.92, 6.43], [2.22, 0.68, 9.64], [7.79, 2.18, 5.79], [9.53, 7.29, 1.23], [3.44, 7.02, 7.59], [3.78, 6.44, 1.35], [10.78, 1.91, 10.11], [8.52, 11.09, 7.29], [4.63, 1.24, 9.63], [3.81, 3.71, 3.14]], "Si": [[8.75, 1.6, 7.01], [1.51, 9.74, 1.84], [2.98, 0.25, 6.01], [3.24, 1.64, 8.83], [3.71, 6.73, 10.83]], "Zr": [[2.62, 4.19, 4.77], [9.22, 2.03, 0.42], [7.82, 9.95, 0.18], [10.92, 4.25, 6.7], [9.94, 8.78, 8.31], [3.05, 7.42, 2.98], [5.53, 1.78, 5.45], [9.66, 9.82, 3.61], [0.22, 7.29, 0.47], [6.57, 1.05, 9.04], [8.22, 3.28, 3.91], [11.0, 4.32, 2.72], [6.47, 8.68, 2.87], [0.23, 1.54, 5.0], [7.14, 10.0, 6.16], [2.88, 1.92, 2.29], [0.38, 0.04, 10.3], [4.04, 8.09, 5.92], [0.57, 7.04, 5.02], [6.55, 0.84, 2.46], [5.51, 4.85, 3.52], [7.84, 4.42, 8.96], [7.84, 6.11, 1.24], [1.45, 6.68, 8.23]]}}, "density": {"method": "The volume that VASP's r²SCAN+rVV10 gave after the learned potential's quench.", "known_error": "It was 4% from the measured density (root mean square) in 45 oxide glasses and dense films.", "g_per_cm3": 5.16}, "thermal_conductivity": {"method": "Calculated by the harmonic theory of Allen and Feldman, in r²SCAN+rVV10 without spin, by our plane-wave PAW DFT code. That relaxed the cell's atoms again at its volume, to 0.003 eV/Å, and found its force constants by perturbation theory, at 500 eV and Γ. They were interpolated to 4×4×4 wavevectors, with the long-ranged forces of the Born charges. A mode's diffusivity sums its couplings to the others by the heat flux, and we gave that sum's delta function a Gaussian's standard deviation of 1.1 meV, which is four spacings of the lower half of the modes. The modes have Bose–Einstein statistics, and the structure is frozen at every temperature. Anharmonicity, the long free paths of sound waves, any electrons' heat and a film's interfaces are left out.", "known_error": "It usually reads low, and it failed its check on films. For about 55 bulk oxide glasses at room temperature, it gave a median 0.8 of the measured value, and 0.65 to 1.1 for eight in ten. About a quarter of those were measured as diffusivities, which we multiplied by our own heat capacities. For 19 oxide and nitride films the median was 0.8 too, but that range was 0.5 to 1.6, and it predicted the changes between one laboratory's films no better than assuming none. In–Zn and In–Ga–Zn oxides read 0.45 to 0.75, and no oxide of Hf or Zr could be checked. Other temperatures are nearly unchecked, and the cold values can be much lower still, as Si₃N₄'s was at 100 K.", "at_300_k_w_per_m_k": 0.853, "along_x_y_and_z_at_300_k_w_per_m_k": [0.884, 0.875, 0.8], "by_temperature_w_per_m_k": {"100 K": 0.437, "150 K": 0.6, "200 K": 0.716, "250 K": 0.796, "300 K": 0.853, "400 K": 0.923, "500 K": 0.962, "600 K": 0.985}}, "dielectric_response": {"method": "Perturbation theory in r²SCAN+rVV10 by our DFT code, on a shifted 2×2×2 mesh, with the ions' part from the harmonic modes at Γ. One soft mode can dominate that part in a cell.", "known_error": "These weren't themselves checked against measurements. In 356 oxide cells both constants were a median 2% above those of a method in VASP, whose static constant erred by about 25% against measured oxides. That one was 1.6 to 1.8 times too high for five of nine films with much La or Zr, and only 0.4 to 0.6 of the four highest measured constants, those of Nb₂O₅, SrTa₂O₆, LaLuO₃ and a bismuth borate.", "electronic_dielectric_constant": 4.18, "static_dielectric_constant": 19.8, "mean_born_charges_e": {"La": 4.26, "O": -2.45, "Si": 3.66, "Zr": 5.01}}, "run_times": ["r²SCAN+rVV10 relaxation, perturbation theory with a field and Allen–Feldman sums in our DFT code (102 atoms): 559 s on 16 vCPUs (AMD EPYC)."]}